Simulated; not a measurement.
{"formula": "TaN", "space_group": "Fm-3m", "property": "relaxed structure and ground state", "method": {"name": "r²SCAN+D3", "program": "dft", "in_general": "The crystal is relaxed with density functional theory in a plane-wave PAW code, using r²SCAN+D3, with spin. That is r²SCAN, a meta-GGA functional, with the D3(BJ) correction for dispersion forces. DFT starts from a learned potential's guess (PET-MAD or PET-OMat) where that lies near the starting structure, and from the starting structure too where the guess goes far. A few collinear magnetic orders are tried wherever a moment survives, and the relaxation keeps the starting symmetry unless such an order lowers it. All this is at 0 K, for perfectly ordered crystals, without zero-point energy, spin–orbit coupling or a Hubbard U. D3 adds an attraction between pairs of atoms, whose strength goes by their elements and their numbers of neighbours. It is used with Becke–Johnson damping and without its three-body term. D4 has one, but its pair terms differ too, since they depend on charges and have other fitted numbers. In the binding between layers, chains or molecules, that difference outweighed the triples in about half of 38 crystals that we compared. For some elements the pairs' strength can change abruptly with the number of neighbours, which put steps of up to 75 meV per atom in the energies of their measured crystals as we scaled the cells. Such steps turned up with Cr, Mn, Fe, Co, Ni, Ge, Mo, Tc, Ru, Pd, In, Sn, W, Re, Tl and Pb, though seldom with some of them."}, "values": {"volume_Å3_per_atom": 10.52, "density_g_per_cm3": 15.39, "formation_energy_eV_per_atom": -1.029, "band_gap_eV": 0.0, "magnetic_order": "none"}, "structure": {"cell": {"a": 4.382}, "sites": [["Ta", "4a", 0, 0, 0], ["N", "4b", 0.5, 0.5, 0.5]], "relaxed_in": "r²SCAN+D3", "starting_structure": "a calculated one from the Materials Project", "before_relaxation": {"space_group": "Fm-3m", "cell": {"a": 4.423}, "sites": [["Ta", "4a", 0, 0, 0], ["N", "4b", 0.5, 0.5, 0.5]]}}, "notes_on_the_results": {"notes": ["Relaxed TaN: space group Fm-3m, 2 atoms in the primitive cell, 10.52 Å³ per atom, 15.39 g/cm³", "Neighbours: Ta has 6 N at 2.19 Å and 12 Ta at 3.10 Å [TaN₆ octahedron]. N has 6 Ta at 2.19 Å.", "Formation energy: −1.029 eV per atom, from bcc Ta (space group Im-3m) and N₂ molecules.", "Magnetism: no moments. No lower state came from starting with parallel spins.", "Band gap (r²SCAN+D3): none, so it is a metal. The density of states at the Fermi level, averaged over about 0.1 eV, is 0.36 per eV per atom."]}, "run_times": {"this_calculation": ["r²SCAN+D3 single point, 4 runs (2 atoms): from 1 s (14×14×14 k-mesh, light settings) to 3 s (14×14×14 k-mesh, spin-polarised, light settings) on 4 vCPUs (Intel Xeon), summing to 9 s.", "r²SCAN+D3 relaxation, 2 runs (2 atoms, 4 steps): 6 s (16×16×16 k-mesh) and 10 s (21×21×21 k-mesh) on 4 vCPUs (Intel Xeon).", "r²SCAN+D3 single point with band energies (2 atoms, 13×13×13 k-mesh, bands at 298 k-points): 3 s on 4 vCPUs (Intel Xeon).", "s-dftd3, D3 dispersion energies at several volumes (2 atoms): 1 s on 4 vCPUs (Intel Xeon).", "Together these used 1.9 vCPU-minutes."]}}